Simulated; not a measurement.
{"formula": "Mn3IBr7", "space_group": "Cm", "property": "band gap", "method": {"name": "HSE06, without phonons or spin–orbit coupling", "program": "dft", "known_error": "In our tests HSE06 and r²SCAN disagreed on which magnets are half-metals, as on Co₂MnSi and Co₂FeSi, and we have no test of one spin's gap against measurement."}, "notes": ["HSE06 exaggerates a metal's splitting of the spins, and can make a half-metal of one that really has no such gap, or no moments.", "The calculation keeps the crystal's symmetry, so it could miss a gap that needs orbitals or charges to order, or atoms to pair.", "The remaining notes are on the crystal's structure and ground state.", "r²SCAN+U+rVV10 can choose the wrong magnetic order, or give one to a crystal that really has none."], "caution": "The crystal's structure or ground state is in some doubt; see the notes after the results.", "structure": {"cell": {"a": 13.307, "b": 7.519, "c": 8.713, "beta": 134.19}, "sites": [["Mn", "2a", 0, 0, 0], ["Mn", "4b", 0.2489, 0.2473, 0.0051], ["I", "2a", 0.6897, 0, 0.7015], ["Br", "2a", 0.2169, 0, 0.7713], ["Br", "2a", 0.2874, 0, 0.2625], ["Br", "2a", 0.7808, 0, 0.2328], ["Br", "4b", -0.0243, 0.2372, 0.7748], ["Br", "4b", 0.5206, 0.2648, 0.2242]], "relaxed_in": "r²SCAN+U+rVV10 (U = 1.7 eV on Mn)", "starting_structure": "a calculated one from the Alexandria database"}, "values": {"band_gap_eV": 0.0, "gap_of_one_spin_eV": 3.91, "sizes_of_the_largest_moments_within_atomic_spheres_μB": {"Mn": 4.33, "Br": 0.11}}, "ground_state": {"method": "r²SCAN+U+rVV10", "program": "dft", "energy_above_hull_meV_per_atom": 130, "band_gap_eV": 0.0, "band_gap_with_spin_orbit_eV": 0.0, "magnetic_order": "ferromagnetic"}, "notes_on_the_results": {"notes": ["It is a half-metal in HSE06: the minority spin has a gap of 3.91 eV, with the Fermi level about 0.7 eV above the gap's lower edge.", "In r²SCAN+U+rVV10 it is a half-metal too.", "The remaining notes are on the crystal's structure and ground state.", "The crystal comes out as a metal with its U, which suits insulators: a U favours moments, and an order of charges or orbitals that would open a gap can be missed."]}, "run_times": {"this_property": ["HSE06 single point with band energies, 2 runs (11 atoms, 45 k-points, bands at 11 k-points, spin-polarised): 47 to 73 s each on 16 vCPUs.", "PBEsol+U single point, 2 runs (11 atoms, 2×2×2 k-mesh, spin-polarised): 9 to 11 s each on 4 vCPUs (Intel Xeon).", "PBEsol+U search for the lowest filling of the orbitals (11 atoms, 2×2×2 k-mesh, spin-polarised, light settings): 19 s on 4 vCPUs (Intel Xeon).", "Together these used 35 vCPU-minutes."]}}